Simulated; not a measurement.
{"formula": "BaSrMgSe3", "space_group": "Pnma", "property": "electric field gradients and quadrupole couplings", "method": {"name": "r²SCAN+rVV10", "program": "dft", "known_error": "In our tests on 74 crystals, 83 quadrupole couplings of various elements lay typically 10% from the measured ones, and within 25% four times in five, though small ones can be far off."}, "notes": ["The gradients are for atoms at rest. Vzz is the tensor's principal value of largest size. A coupling is the size of eQVzz/h, for the isotope's tabulated quadrupole moment Q (Stone, IAEA, INDC(NDS)-0833, 2021). A site's number counts its element's sites in the structure's order.", "The remaining notes are on the crystal's structure and ground state.", "The gap in r²SCAN+rVV10 is typically 20 to 30% too narrow, by our tests."], "structure": {"cell": {"a": 9.061, "b": 4.327, "c": 17.798}, "sites": [["Ba", "4c", 0.233, 0.25, 0.0419], ["Sr", "4c", 0.0765, 0.25, 0.7816], ["Mg", "4c", 0.125, 0.25, 0.3656], ["Se", "4c", 0.013, 0.25, 0.5996], ["Se", "4c", 0.1841, 0.25, 0.2265], ["Se", "4c", 0.3813, 0.25, 0.4208]], "relaxed_in": "r²SCAN+rVV10", "starting_structure": "a calculated one from the Open Quantum Materials Database"}, "values": {"sites": {"Ba": {"Vzz_1e21_V_per_m2": -6.14, "asymmetry": 0.63, "isotope": "137Ba", "quadrupole_coupling_size_MHz": 35.0, "highest_NQR_line_MHz": 18.6}, "Sr": {"Vzz_1e21_V_per_m2": -2.05, "asymmetry": 0.48, "isotope": "87Sr", "quadrupole_coupling_size_MHz": 15.1, "highest_NQR_line_MHz": 2.47}, "Mg": {"Vzz_1e21_V_per_m2": -0.101, "asymmetry": 0.16, "Vzz_axis": "towards a neighbouring Se", "isotope": "25Mg", "quadrupole_coupling_size_MHz": 0.484, "highest_NQR_line_MHz": 0.144}, "Se1": {"Vzz_1e21_V_per_m2": 6.0, "asymmetry": 0.76}, "Se2": {"Vzz_1e21_V_per_m2": 3.39, "asymmetry": 0.74}, "Se3": {"Vzz_1e21_V_per_m2": 2.89, "asymmetry": 0.37}}}, "ground_state": {"method": "r²SCAN+rVV10", "program": "dft", "energy_above_hull_meV_per_atom": 30, "magnetic_order": "none"}, "run_times": {"this_property": ["r²SCAN+rVV10 single point with electric field gradients (24 atoms, 72 k-points): 24 s on 16 vCPUs (AMD EPYC)."]}}